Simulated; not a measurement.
{"formula": "Sc2AgGe2", "space_group": "P4/mbm", "property": "electric field gradients and quadrupole couplings", "method": {"name": "r²SCAN", "program": "dft", "known_error": "In our tests on 74 crystals, 83 quadrupole couplings of various elements lay typically 10% from the measured ones, and within 25% four times in five, though small ones can be far off."}, "notes": ["The gradients are for atoms at rest. Vzz is the tensor's principal value of largest size. A coupling is the size of eQVzz/h, for the isotope's tabulated quadrupole moment Q (Stone, IAEA, INDC(NDS)-0833, 2021)."], "caution": "Some of these results are doubtful; see the notes after them.", "values": {"sites": {"Sc": {"Vzz_1e21_V_per_m2": 1.78, "asymmetry": 0.98, "isotope": "45Sc", "quadrupole_coupling_size_MHz": 9.48, "highest_NQR_line_MHz": 1.82}, "Ag": {"Vzz_1e21_V_per_m2": -0.66, "asymmetry": 0.0}, "Ge": {"Vzz_1e21_V_per_m2": -10.9, "asymmetry": 0.18, "isotope": "73Ge", "quadrupole_coupling_size_MHz": 51.4, "highest_NQR_line_MHz": 8.55}}}, "structure": {"cell": {"a": 6.842, "c": 3.997}, "sites": [["Sc", "4g", 0.1743, 0.6743, 0], ["Ag", "2b", 0, 0, 0.5], ["Ge", "4h", 0.372, 0.872, 0.5]], "relaxed_in": "r²SCAN", "starting_structure": "a calculated one from the Alexandria database"}, "ground_state": {"method": "r²SCAN", "program": "dft", "energy_above_hull_meV_per_atom": 41, "magnetic_order": "none"}, "notes_on_the_results": {"notes": ["At Ag and Ge, a coarser mesh of k-points may change the gradient by up to a quarter, or by 0.04 × 10²¹ V/m² where it is small.", "Where the asymmetry is near 1, Vzz's sign and axis say little."]}, "run_times": {"this_property": ["r²SCAN single point with electric field gradients (10 atoms, 2,106 k-points): 15 s on 16 vCPUs (AMD EPYC).", "r²SCAN single point with electric field gradients (10 atoms, 980 k-points): 30 s on 4 vCPUs (AMD EPYC).", "Together these used 6.0 vCPU-minutes."]}}